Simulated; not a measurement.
{"formula": "URhSn", "space_group": "P-62m", "property": "orbital make-up of the electronic states", "method": {"name": "r²SCAN, with Löwdin's projections of the states", "program": "our DFT code", "known_error": "In our tests on 61 crystals, our DFT code and VASP agreed within 0.05 eV on a centre and 1 point on a share nine times in ten, but another choice of orbitals often changes a share by 10 to 60% of itself, and typically moves a centre by 0.1 eV, or by 0.3 for an early metal's d and 0.7 for a metal's p."}, "notes": ["Our DFT code projects the states on free atoms' orbitals, made orthogonal by Löwdin's method, and our own script averages over energy, so counts and shares are approximate.", "A shell's centre is the mean energy of the middle 80% of its filled states, over all its element's atoms, and its marks are the means around their 10% and 90% points. Its count includes its share of the bonds, so a formally empty shell has one too.", "Energies are from the Fermi level, and states are counted down to −12 eV, or −17 for U 6d, Sn 5s and Sn 5p. A shell may have gaps between its marks, so its centre is a mean and needn't be a level. Weight in a distant band can pull a mark far out, and the centre too.", "In reality the 5f states of U are much changed by spin–orbit coupling and by correlation, which are left out, so their figures are only a rough guide.", "Densities of states are of both spins, and are converged to about 5%, except beside narrow peaks and in dips. Those at the Fermi level are averaged over about 0.1 eV, so beside a steep edge they take in its tail.", "The rest of the states lies in shells that aren't named, such as most elements' outer s, or in no orbital, as between the atoms. Most metals' empty p shells aren't projected on, so their neighbours' counts and shares take in part of that weight.", "The d shell of U is wide enough to take in part of the neighbours' states, so its weight in the filled states and at the Fermi level can be too high.", "These states are calculated without spin–orbit coupling, which would split Sn 5p.", "The remaining notes are on the crystal's structure and ground state.", "A partly filled 5f shell has several states in r²SCAN, and a calculation can end in one that is up to 0.1 eV per atom above the lowest, with another gap and another ranking of the magnetic orders. In our tests, r²SCAN's volumes for metals with moments on uranium ran from 4% too small to 7% too large.", "DFT can miss strong correlation in the 5f bands of uranium, so the real states at the Fermi level may be quite different.", "r²SCAN can give a metal moments that are too large, or that the real one lacks, and can choose the wrong order."], "caution": "The crystal's structure or ground state is in some doubt; see the notes after the results.", "structure": {"cell": {"a": 7.388, "c": 4.072}, "sites": [["U", "3f", 0.4153, 0, 0], ["Rh", "1a", 0, 0, 0], ["Rh", "2d", "1/3", "2/3", 0.5], ["Sn", "3g", 0.7487, 0, 0.5]], "relaxed_in": "r²SCAN", "starting_structure": "a calculated one from the Materials Project"}, "values": {"filled_shells": {"U 6d": {"electrons_per_atom": 2.6, "centre_eV": -2.82, "lower_mark_eV": -6.6, "upper_mark_eV": -0.6}, "U 5f": {"electrons_per_atom": 3.0, "centre_eV": -0.7, "lower_mark_eV": -2.4, "upper_mark_eV": -0.2}, "Rh 4d": {"electrons_per_atom": 8.3, "centre_eV": -2.87, "lower_mark_eV": -4.1, "upper_mark_eV": -1.6}, "Sn 5s": {"electrons_per_atom": 1.2, "centre_eV": -7.95, "lower_mark_eV": -9.6, "upper_mark_eV": -3.8}, "Sn 5p": {"electrons_per_atom": 2.5, "centre_eV": -3.08, "lower_mark_eV": -5.5, "upper_mark_eV": -0.8}}, "states_at_the_fermi_level_per_eV_per_atom": 0.83, "mean_states_per_eV_per_atom_in_ranges_from_the_fermi_level": {"−1.5 to 0 eV": 1.08, "−0.3 to 0 eV": 0.96, "0 to 0.3 eV": 0.86, "0 to 1.5 eV": 1.31}, "shares_at_the_fermi_level_percent": {"U 5f": 68, "U 6d": 11, "Rh 4d": 9, "Sn 5p": 8, "Sn 5s": 1, "the rest": 3}, "states_at_the_fermi_level_per_eV_per_atom_of_its_element": {"U 6d": 0.29, "U 5f": 1.69, "Rh 4d": 0.22, "Sn 5s": 0.014, "Sn 5p": 0.2}}, "ground_state": {"method": "r²SCAN", "program": "our DFT code", "energy_above_hull_meV_per_atom": 0, "magnetic_order": "antiferromagnetic", "kind_of_order_is_decided_in_this_method": false}, "notes_on_the_results": {"notes": ["Within 1.5 eV of the Fermi level the density of states, per eV and atom and averaged over about 0.1 eV, is highest (2.43) at the upper end of that range. Within 1.5 eV of the Fermi level it is lowest (0.48) at +0.45 eV.", "The remaining notes are on the crystal's structure and ground state.", "Learned potentials relaxed some other structures of this formula and put them higher, and DFT didn't calculate them, so one may still be lower.", "The ground state's moments on uranium are the spins alone, without the orbital moments that spin–orbit coupling brings. The real moments on uranium, and their order, may be quite different, and in many such metals they vanish.", "The magnetic order is undecided, since the lowest states are too close to rank with confidence.", "In its magnetic order, a distortion strains the crystal by up to 0.2%, which is averaged out in the structure that is given."]}, "run_times": {"this_property": ["Our DFT code, r²SCAN single point with density of states (18 atoms, 6×6×6 k-mesh, 11×11×11 k-mesh for the density of states, spin-polarised): 12 min on 16 vCPUs (AMD EPYC)."]}}